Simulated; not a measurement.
{"formula": "BaCrN3", "space_group": "P2_1/m", "property": "magnetic ground state among collinear orders", "method": {"name": "r²SCAN", "program": "dft", "known_error": "On metals of V to Ni other than oxides and halides in our tests, it told rightly whether a magnet has a net moment or is an antiferromagnet in 82 of 96, made strong magnets' net moments 14% too large on average, and gave moments to 13 of 22 that have no magnetic order. Its competing phases and elements may have used any of our builds. Put on one zero, their energies agreed within 0.13 meV per atom in nine of ten, but about one magnetic run in fifty ended in another state."}, "notes": ["The moments are spins alone, and a site's is that within a sphere whose radius is about 0.4 of its atom's shortest bond.", "A label such as N1 counts that element's sites, in the structure's order.", "The polarisation is averaged over about 0.1 eV.", "r²SCAN can give a metal moments that are too large, or that the real one lacks, and can choose the wrong order."], "caution": "Some of these results are doubtful; see the notes after them.", "values": {"magnetic_order": "ferromagnetic", "kind_of_order_is_decided_in_this_method": true, "net_moment_μB_per_formula_unit": 1.0, "magnetisation_T": 0.16, "site_moments_μB": {"Cr": 1.13, "N1": -0.18, "N2": -0.09, "N3": -0.09}, "spin_polarisation_at_fermi_level_percent": 100, "whole_band_gap_of_the_insulating_spin_eV": 0.41, "list_of_orders": [{"order": "parallel spins", "energy_meV_per_magnetic_atom": 0}, {"order": "spins opposed in none of the Cr–Cr pairs at 3.57 Å, none at 4.16 Å, all at 5.32 Å and all at 6.44 Å", "energy_meV_per_magnetic_atom": 6.6}, {"order": "spins opposed in half of the Cr–Cr pairs at 3.57 Å, none at 4.16 Å, half at 5.32 Å and none at 6.44 Å (0.8 μB on Cr)", "energy_meV_per_magnetic_atom": 90}, {"order": "spins opposed in half of the Cr–Cr pairs at 3.57 Å, none at 4.16 Å, half at 5.32 Å and all at 6.44 Å (0.8 μB on Cr)", "energy_meV_per_magnetic_atom": 93}, {"order": "spins opposed in all of the Cr–Cr pairs at 3.57 Å, none at 4.16 Å, all at 5.32 Å and none at 6.44 Å (0.6 μB on Cr)", "energy_meV_per_magnetic_atom": 153}]}, "structure": {"cell": {"a": 4.163, "b": 5.745, "c": 6.444, "beta": 103.3}, "sites": [["Ba", "2e", 0.3882, 0.25, 0.7278], ["Cr", "2e", 0.0819, 0.25, 0.1687], ["N", "2a", 0, 0, 0], ["N", "2e", 0.4941, 0.25, 0.3164], ["N", "2e", 0.8114, 0.25, 0.3687]], "relaxed_in": "r²SCAN", "starting_structure": "a calculated one from the Alexandria database"}, "ground_state": {"method": "r²SCAN", "program": "dft", "energy_above_hull_meV_per_atom": 50}, "notes_on_the_results": {"notes": ["By their coarse meshes of k-points, the list's energies can be several meV off.", "The pairs that N bridges at over 140° are Cr–N–Cr at 3.57 Å (180°).", "This is the lowest state found from 19 collinear starts. The list's distances and energies, per Cr, are from rougher runs with fewer k-points, on the structure relaxed from parallel spins. With the two compared states relaxed and with the full k-points, the best other state lies 6.2 meV per Cr higher. The list leaves out further states, from +152 up.", "It is a half-metal, with its gap in the minority spin.", "The ground state's bands, in r²SCAN, touch or overlap only slightly, and that functional can close a real gap."]}}